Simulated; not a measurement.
{"formula": "Fe3Mo5N8", "space_group": "C2/m", "property": "magnetic moments under pressure", "method": {"name": "r²SCAN, from cells of slightly less and more volume with the shape and atoms relaxed, at 0 K", "program": "dft", "known_error": "In our tests of r²SCAN on three strongly magnetic metals, the net moment's fall with pressure was within 12% of the measured one in two of them, but three times too small in YFe₂, and in 29 crystals whose d ln m/d ln V was 1 or more, another meta-GGA found no magnetic order in half, and typically differed by a factor of two in the rest."}, "notes": ["The remaining notes are on the crystal's structure and ground state.", "r²SCAN can give a metal moments that are too large, or that the real one lacks, and can choose the wrong order."], "values": {"log_moment_slope_with_log_volume": 0.3, "hydrostatic_bulk_modulus_GPa": 277}, "structure": {"cell": {"a": 22.637, "b": 2.849, "c": 4.961, "beta": 101.25}, "sites": [["Fe", "2a", 0, 0, 0], ["Fe", "4i", 0.2485, 0, 0.2111], ["Mo", "2d", 0, 0.5, 0.5], ["Mo", "4i", 0.125, 0, 0.1183], ["Mo", "4i", 0.3737, 0, 0.3869], ["N", "4i", 0.0654, 0, 0.7274], ["N", "4i", 0.1838, 0, 0.8351], ["N", "4i", 0.3155, 0, 0.6645], ["N", "4i", 0.4339, 0, 0.7666]], "relaxed_in": "r²SCAN", "starting_structure": "a calculated one from the Materials Project"}, "ground_state": {"method": "r²SCAN", "program": "dft", "energy_above_hull_meV_per_atom": 27, "magnetic_order": "antiferromagnetic"}, "notes_on_the_results": {"notes": ["With 2% less and more volume (steps of 0.02 in ln V), and the shape and atoms relaxed, in the same magnetic order, the pressure changes by +5.83 and −5.27 GPa, which is a bulk modulus of 277 GPa. Each 1% of volume changes a by 0.28%, b by 0.29% and c by 0.37%, and the angles too.", "The integral of the spin density's size, which is 0.70 μB per atom, changes by −0.63% when squeezed and by +0.55% when stretched, so d ln m/d ln V is 0.30."]}, "run_times": {"this_property": ["r²SCAN relaxation in a fixed cell, 7 runs (32 atoms, 320 k-points, spin-polarised): from 1.8 min (5 steps) to 8.9 min (6 steps) on 16 vCPUs, summing to 30 min."]}}